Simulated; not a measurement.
{"fragment": "CH3NHCH", "formula": "C2H5N", "face": "CoSi₂(110)", "about": "Part of a network of reactions for the thermal atomic layer deposition of CoSi2 on itself. The slab was cut from the crystal at rev-vdW-DF2's lattice (a = 5.349 Å), and is 7.6 Å thick, with its lowest 60% of atoms held and Co and Si outermost. In rev-vdW-DF2 its surface energy is 16% above that of the lowest face that was tried, (111), at chemical potentials midway between those of the film's equilibria with its two neighbouring solids. In rev-vdW-DF2's tests of this slab with Cl, CO and an adatom, a finer k-mesh than the energies' moved an energy of adsorption by up to 0.03 eV (1.8%), a wider cell (where the site was the same) by 0.02 eV (1.3%), and more held layers by 0.03 eV (1.8%), where the percentages are of those energies' mean size.", "method": "Plane-wave PAW DFT. rev-vdW-DF2 made the structures and vibrations, from starts that learned potentials proposed, and r²SCAN+rVV10, optB88-vdW and RPBE are single points on those structures. optB88-vdW is close kin to rev-vdW-DF2, so their agreement shows little, and RPBE has no dispersion, so it binds large fragments too weakly. A star marks what is adsorbed. Each fragment is alone in its cell on a clean face, where a film that grows is crowded and rough. Energies are electronic, with no zero-point energy unless they say so. The slab is Co30Si60, with its lowest 54 atoms held, in a cell of 1.21 nm² by 25 Å, with a dipole correction. Its k-mesh is 2×2 shifted for structures and 3×3 shifted for energies, which are extrapolated from a Gaussian smearing of 0.2 eV. Each energy had a search for lower electronic states. rev-vdW-DF2's also tested for a magnet, and the other methods have spin only where it found one. Free molecules and solids were relaxed in rev-vdW-DF2 too, in cells and meshes of their own, and each method has one cutoff for them and the slab. Atoms count as bonded within 1.22 times the sum of their covalent radii plus 0.1 Å, and hollows of different stacking aren't told apart. Wavenumbers are with the slab held still, so by the reduced mass the stretch of a bond to one of its atoms is too low, by up to about half where that atom is much the lighter.", "search": "The learned potential PET-MAD relaxed 112 starts, which were made by docking it at random sites. It then tried 64 changes to the lowest. Another learned potential relaxed 144 more starts. DFT relaxed 5 of the proposed structures.", "known_errors": ["Against 9 binding energies of H, O and small molecules on Ru, Rh and Ir, derived from measurements, the mean absolute error was 0.33 eV (29% of the mean size) in rev-vdW-DF2, 0.49 (43%) in r²SCAN+rVV10, 0.33 (29%) in optB88-vdW and 0.29 (25%) in RPBE. In rev-vdW-DF2, all of them were too strong. RPBE's error is mostly that of NH₃ and two alkanes, which it binds too weakly or not at all. In rev-vdW-DF2, 7 differences between them of over 0.2 eV (0.61 on average) were 25% off, and 100% had the right sign. So rev-vdW-DF2 missed our pass mark (0.2 eV and 25%, with differences under 50% off and 85% right in sign). Trends between faces are barely tested. No measured case had a halogen, a precursor or a large ligand, or was on Mo or a compound.", "A random 75 early fragments were searched again, about three times as hard and from another seed. In rev-vdW-DF2 that found a state over 0.1 eV lower (3% of a mean formation energy) in 6 of them, by at most 0.8 eV. The larger ones among them had had about 50 to 65 starts on PET-MAD, where later ones have 112."], "formation_energy_eV": {"reaction": "2 CH4(g) + NH3(g) → CH3NHCH* + 3 H2(g)", "rev-vdW-DF2": 1.45, "r²SCAN+rVV10": 1.56, "optB88-vdW": 1.43, "RPBE": 2.49, "range": "1.06 eV, 61% of their mean size (0.13 eV without RPBE)", "signs": "agree"}, "in_rev-vdW-DF2": {"bonded": "C to 1 Co and 1 Si; N to 1 Co", "bonds_to_the_slab_Å": {"C1–Si(s)": [1.87], "C1–Co(s)": [2.0], "N3–Co(s)": [2.06]}, "own_bonds_Å": {"C1–H2": 1.1, "C1–N3": 1.4, "N3–H4": 1.03, "N3–C5": 1.47, "C5–H6": 1.1, "C5–H7": 1.1, "C5–H8": 1.1}, "bader_charge_e": -0.61, "bader_charges_e": {"C1": -0.44, "H2": 0.06, "N3": -1.05, "H4": 0.39, "C5": 0.32, "H6": 0.03, "H7": 0.04, "H8": 0.04}, "work_function_eV": {"clean": 5.09, "with_it": 4.23}, "d_band_centre_of_the_bonded_atoms_when_clean_eV": -1.17, "largest_move_of_a_slab_atom_Å": 0.23, "wavenumbers_cm-1": "85 118 188 249 300 326 447 646 762 799 962 1084 1103 1190 1241 1397 1414 1434 1453 2940 3015 3016 3044 3309", "poses_and_their_eV_above_it_on_the_structures_mesh": [["C to 1 Co and 1 Si; N to 1 Co", 0.0], ["C to 1 Co and 1 Si; N to 1 Co", 0.2], ["C to 1 Co and 1 Si; N to 1 Si", 0.32], ["C to 2 Si", 0.39], ["C to 1 Co", 0.55]], "structure_Å": "C1 0.00 0.00 1.38; H2 -1.04 0.21 1.67; N3 0.98 0.65 2.14; H4 1.84 0.11 2.31; C5 0.60 1.53 3.26; H6 0.28 0.93 4.13; H7 -0.22 2.18 2.93; H8 1.46 2.15 3.53; Co(s) 1.01 1.22 0.17; Si(s) 0.48 -1.21 0.04"}, "run_times": ["a search for a fragment's poses with the learned potential PET-MAD (98 atoms): 914 s on 16 vCPUs (Intel Xeon).", "relaxations with a learned potential, and not DFT (98 atoms): 19 s on one shared H100.", "rev-vdW-DF2 relaxation of a slab, 6 runs (90 to 98 atoms): 25 to 818 s each on 16 vCPUs (AMD EPYC, Intel Xeon).", "rev-vdW-DF2 single point on a slab, with a search for lower electronic states, 3 runs (90 to 98 atoms): 59 to 637 s each on 16 vCPUs (AMD EPYC, Intel Xeon).", "r²SCAN+rVV10 single point on a slab, with a search for lower electronic states, 2 runs (90 to 98 atoms): 132 to 140 s each on 16 vCPUs (AMD EPYC).", "optB88-vdW single point on a slab, with a search for lower electronic states, 2 runs (90 to 98 atoms): 105 to 154 s each on 16 vCPUs (Intel Xeon).", "RPBE single point on a slab, with a search for lower electronic states, 2 runs (90 to 98 atoms): 38 to 55 s each on 16 vCPUs (AMD EPYC).", "rev-vdW-DF2 force constants of an adsorbate by finite differences in the DFT code, 2 runs (98 atoms): 504 to 621 s each on 16 vCPUs (AMD EPYC, Intel Xeon)."]}